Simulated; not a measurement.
{"formula": "MgPt2Ge", "space_group": "Cmcm", "property": "relaxed structure and formation energy", "method": {"name": "r²SCAN", "program": "our DFT code", "known_error": "On alloys and other crystals with few anions or none in our tests, it missed measured formation enthalpies by 0.05 eV per atom and volumes by 1.5% on average. Its competing phases and elements may have used any of our builds. Put on one zero, their energies agreed within 0.13 meV per atom in nine of ten, but about one magnetic run in fifty ended in another state."}, "notes": ["A learned potential took the relaxation's first steps, and DFT finished it. No distortion of lower symmetry was looked for, except any that an order of spins or orbitals brings, so the crystal may be unstable against one.", "The values with spin–orbit coupling rest on a further run, with no atom moved. All the others leave it out. In our tests on six compounds, our DFT code and VASP differed by 0.01 eV per atom on average in the coupling's effect on the formation energy.", "The hull is built from a list of measured and predicted phases of these elements, in the same method. Most of those were relaxed by a learned potential and then loosely by DFT, which in a few left the potential's cell as it was.", "In our tests the cohesive energies of 22 transition metals missed by 0.4 eV per atom on average, and a compound carries its elements' errors in proportion.", "The states at the Fermi level are averaged over about 0.1 eV.", "The formation energy is relative to hcp Mg, fcc Pt and diamond Ge.", "Our list of phases has no other structure of this formula, so none was compared."], "structure": {"cell": {"a": 3.398, "b": 10.636, "c": 7.129}, "sites": [["Mg", "4c", 0, 0.0284, 0.25], ["Pt", "8f", 0, 0.3705, 0.0448], ["Ge", "4c", 0, 0.7555, 0.25]], "relaxed_in": "r²SCAN", "before_relaxation": {"source": "a calculated one from the Alexandria database", "space_group": "Cmcm", "cell": {"a": 3.414, "b": 10.778, "c": 7.18}, "sites": [["Mg", "4c", 0, 0.0292, 0.25], ["Pt", "8f", 0, 0.3715, 0.0436], ["Ge", "4c", 0, 0.7567, 0.25]]}}, "values": {"formation_energy_eV_per_atom": -0.657, "energy_above_hull_meV_per_atom": 48, "cohesive_energy_eV_per_atom": 4.9, "band_gap_eV": 0.0, "states_at_fermi_level_per_eV_per_atom": 0.23, "unenhanced_sommerfeld_coefficient_mJ_per_K2_per_mol_of_atoms": 0.54, "density_g_per_cm3": 12.56, "volume_Å3_per_atom": 16.11, "magnetic_order": "none", "formation_energy_with_spin_orbit_eV_per_atom": -0.623, "band_gap_with_spin_orbit_eV": 0.0, "states_at_fermi_level_with_spin_orbit_per_eV_per_atom": 0.23, "dimensions_of_bonding": 3, "is_polar": false, "nearest_neighbours_Å": {"Pt–Ge": 2.49, "Mg–Pt": 2.8}, "neighbours": {"Mg": "8 Pt (4 at 2.80 and 4 at 2.91 Å) and 3 Ge (1 at 2.90 and 2 at 2.95 Å)", "Pt": "3 Ge (1 at 2.49 and 2 at 2.55 Å), 4 Mg (2 at 2.80 and 2 at 2.91 Å) and 4 Pt (1 at 2.83, 1 at 2.93 and 2 at 3.14 Å)", "Ge": "6 Pt (2 at 2.49 and 4 at 2.55 Å) and 3 Mg (1 at 2.90 and 2 at 2.95 Å)"}, "shortest_distances_of_other_pairs_Å": {"Mg–Mg": 3.4, "Ge–Ge": 3.4}, "lowest_mixture_of_other_formulas": [{"formula": "Mg4Pt7Ge6", "space_group": "Im-3m", "share_of_atoms": 0.567, "formation_energy_eV_per_atom": -0.669, "structure_is_by_analogy": true}, {"formula": "Mg2Pt5Ge", "space_group": "Pbam", "share_of_atoms": 0.4, "formation_energy_eV_per_atom": -0.741, "structure_is_from": "Alexandria"}, {"formula": "MgPt", "space_group": "P4/mmm", "share_of_atoms": 0.033, "formation_energy_eV_per_atom": -0.912, "structure_is_by_analogy": true}], "energy_above_that_mixture_meV_per_atom": 48}, "notes_on_the_results": {"notes": ["The relaxed crystal is itself among the listed phases, one from Alexandria.", "No lower state came from starting with parallel spins.", "Its electrons could fill whole bands, but these overlap the next by at least 1.61 eV."]}, "run_times": {"relaxation_and_ground_state": ["The learned potential PET-MAD, first guess at the structure, which DFT may not use (8 atoms): 12 s on 4 vCPUs (AMD EPYC).", "Our DFT code, r²SCAN single point, 5 runs (8 atoms): from 9 s (288 k-points, light settings) to 16 s (750 k-points) on 4 vCPUs (AMD EPYC), summing to 64 s.", "Our DFT code, r²SCAN relaxation (8 atoms, 288 k-points, 6 steps): 11 s on 16 vCPUs (AMD EPYC).", "Our DFT code, r²SCAN single point with band energies (8 atoms, 400 k-points, bands at 301 k-points): 13 s on 16 vCPUs (AMD EPYC).", "Our DFT code, r²SCAN single point with density of states (8 atoms, 144 k-points, 1,152-point k-mesh for the density of states): 20 s on 4 vCPUs (AMD EPYC).", "Our DFT code, r²SCAN+SOC single point with density of states (8 atoms, 144 k-points, 1,152-point k-mesh for the density of states): 18 s on 16 vCPUs (AMD EPYC).", "Together these used 18 vCPU-minutes."]}}